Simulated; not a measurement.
{"material": "amorphous La₅₃Zr₄₇ oxynitride with 25% N", "family": "amorphous high-κ oxides", "design": {"base": "La", "second": "Zr", "second_percent": 47, "third": null, "third_percent": 0, "fourth": null, "fourth_percent": 0, "nitrogen": 25}, "nominal_atomic_percent": {"La": 20.85, "N": 15.17, "O": 45.5, "Zr": 18.49}, "method": "One cell of this glass, which learned potentials quenched from the melt and DFT then relaxed. One cell's values scatter about the glass's. Springs kept the hot anions from pairing. So fast a quench leaves more disorder than a real glass has, and the composition may really crystallise or unmix. VASP then calculated the cells in r²SCAN+rVV10 at one k-point, without spin. A cell counts as relaxed if no force is over 0.15 eV/Å. A learned potential proposes how the ions follow a strain or a field, and directions in which it slides are pinned. That can leave one cell's modulus a fifth too high. The moduli are Voigt's averages, an upper bound. Neighbours are counted within 1.32 times the cation's usual distance to its three nearest anions, and their means are over the cations. The mean bond length averages each kind of bond's median. The formation energy is from the elements' crystals and molecules, whose runs had their own cutoff and k-meshes, with no correction. The electrons' responses are plain r²SCAN's. The spectrum is of independent electrons on a finer mesh, with the empty bands raised by HSE06's shift. Tauc's line is fitted where α is 30,000 to 200,000 per cm, and no gap is given where it ends well below the cells' lowest transitions. The index is at 633 nm, from ε∞ in a finite field, with that spectrum's dispersion.", "check_against_measurements": {"summary": "Against measurements on dense films and bulk glasses of oxides and oxynitrides, this method's mean error, and its root-mean-square error in a change, were: density 1% low and 5% (45 cases); Young's modulus 18% low and 21% (29 cases); index 1% high and 3% (34 cases); dielectric constant κ 3% low and 37% (76 cases); Tauc gap 13% low and 23% (31 cases, and 1 with no value). Over amorphous materials of all sorts, they were 1% high and 2% for 50 bond lengths, and 1% high and 13% for 53 coordination numbers. No formation energy or thermal conductivity was compared.", "properties": {"density": {"bar": "met", "least_change_taken_as_resolved": "12%"}, "Young's modulus": {"bar": "missed, with an error in a change of 21% (23% among films), against a bar of 11% and 64% for predicting no change", "least_change_taken_as_resolved": "26%"}, "refractive index": {"bar": "missed, with an error in a change of 4.1% among films, against a bar of 3.5% and 19% for predicting no change", "least_change_taken_as_resolved": "7%"}, "dielectric constant κ": {"bar": "missed, with an error in a change of 37% (45% among films), against a bar of 15% and 90% for predicting no change", "least_change_taken_as_resolved": "57%"}, "Tauc gap": {"bar": "missed, with an error in a change of 23%, against a bar of 9% and 39% for predicting no change", "least_change_taken_as_resolved": "26%"}, "mean bond length": {"bar": "missed, with an error in a change of 2.7% among films, against a bar of 2% and 22% for predicting no change", "least_change_taken_as_resolved": "4%"}, "mean coordination number": {"bar": "missed, with an error in a change of 13% (15% among films), against a bar of 10% and 69% for predicting no change", "least_change_taken_as_resolved": "17%"}}}, "known_limit": "In the comparison with measurements, five of nine films with much La or Zr had a calculated κ of 1.6 to 1.8 times the measured one, though two of LaLuO₃ had a third too little. So a rise in κ that comes from adding either may not be real.", "atoms_in_the_cell": {"La": 21, "N": 15, "O": 47, "Zr": 19}, "density_g_per_cm3": 5.909, "youngs_modulus_gpa": 103.193, "mean_coordination": 6.125, "mean_bond_length_angstrom": 2.335, "formation_energy_ev_per_atom": -3.157, "bulk_modulus_gpa": 95.361, "shear_modulus_gpa": 39.099, "failures": [], "structure_from_the_learned_potential": {"cubic_cell_side_angstrom": 11.659, "positions_angstrom": {"La": [[6.31, 6.284, 2.905], [3.198, 2.591, 7.757], [6.276, 11.386, 6.93], [11.438, 2.509, 2.6], [8.656, 2.491, 8.534], [11.491, 11.297, 6.537], [8.058, 3.886, 0.456], [5.828, 0.814, 10.352], [9.084, 10.129, 3.755], [5.383, 9.948, 3.697], [2.946, 9.27, 6.874], [11.368, 4.045, 10.894], [1.062, 9.004, 3.714], [2.31, 11.511, 1.644], [5.54, 8.27, 9.53], [8.975, 6.518, 9.247], [11.451, 3.24, 6.83], [11.367, 0.688, 10.633], [1.266, 5.903, 5.443], [2.319, 6.105, 9.36], [5.5, 1.839, 2.384]], "N": [[7.76, 3.418, 6.51], [9.257, 8.244, 1.736], [4.031, 3.994, 10.01], [11.614, 10.432, 2.077], [3.512, 6.132, 2.072], [1.125, 1.816, 0.458], [9.865, 5.855, 7.064], [9.401, 10.617, 11.515], [9.948, 2.132, 0.42], [10.054, 3.698, 4.766], [3.858, 3.387, 1.377], [1.82, 4.924, 11.501], [9.448, 0.978, 3.202], [9.956, 9.076, 8.278], [10.761, 9.495, 5.212]], "O": [[4.046, 2.266, 5.494], [0.133, 6.825, 3.483], [7.25, 10.455, 5.09], [9.799, 1.314, 6.511], [1.441, 1.597, 6.386], [2.688, 7.602, 5.32], [0.522, 10.021, 10.726], [5.456, 3.959, 3.548], [6.724, 1.769, 4.592], [4.871, 4.466, 7.14], [11.564, 6.882, 9.881], [4.331, 10.915, 5.759], [3.307, 9.881, 11.577], [7.33, 10.712, 2.063], [6.537, 5.522, 5.309], [1.723, 10.66, 5.297], [6.605, 10.317, 10.836], [4.341, 10.488, 8.776], [1.569, 1.29, 3.462], [1.384, 4.425, 3.154], [8.344, 5.229, 2.631], [11.059, 2.432, 9.003], [5.454, 1.908, 8.135], [7.123, 1.637, 0.762], [1.372, 7.896, 1.135], [2.341, 8.5, 9.19], [10.9, 5.274, 1.313], [3.209, 9.401, 2.669], [7.952, 8.213, 10.528], [4.05, 0.277, 3.236], [3.426, 5.12, 5.08], [0.521, 7.788, 7.096], [9.241, 4.509, 10.197], [4.331, 7.355, 7.642], [6.979, 3.013, 10.086], [2.575, 1.068, 9.696], [1.592, 4.571, 7.572], [1.205, 10.575, 8.234], [9.143, 7.077, 4.651], [5.374, 7.788, 4.57], [6.985, 9.464, 8.144], [7.983, 0.303, 8.918], [3.984, 7.025, 11.008], [6.198, 5.279, 0.713], [6.606, 6.004, 9.145], [5.741, 8.369, 1.484], [4.136, 0.965, 0.331]], "Zr": [[4.704, 6.46, 5.914], [4.264, 5.136, 0.241], [10.238, 7.984, 6.451], [8.719, 5.14, 5.582], [7.53, 9.21, 0.706], [10.924, 9.327, 0.675], [8.412, 10.045, 9.472], [2.658, 10.624, 9.806], [8.824, 0.608, 1.22], [2.874, 2.503, 11.382], [1.233, 5.906, 1.568], [3.407, 4.372, 3.139], [5.772, 4.205, 8.952], [3.52, 8.209, 1.081], [9.857, 6.549, 2.738], [8.782, 2.035, 4.914], [2.856, 0.711, 4.911], [5.873, 3.436, 5.562], [0.243, 8.683, 9.067]]}}, "structure_relaxed_by_dft": {"cubic_cell_side_angstrom": 11.64, "positions_angstrom": {"La": [[6.28, 6.255, 2.907], [3.171, 2.612, 7.731], [6.262, 11.387, 6.912], [11.397, 2.511, 2.573], [8.619, 2.485, 8.535], [11.467, 11.293, 6.544], [8.046, 3.868, 0.466], [5.819, 0.813, 10.343], [9.083, 10.09, 3.756], [5.379, 9.929, 3.693], [2.934, 9.259, 6.862], [11.344, 4.073, 10.85], [1.063, 8.989, 3.712], [2.311, 11.512, 1.641], [5.524, 8.256, 9.507], [8.943, 6.502, 9.21], [11.389, 3.275, 6.815], [11.335, 0.682, 10.601], [1.287, 5.876, 5.428], [2.333, 6.109, 9.339], [5.526, 1.801, 2.416]], "N": [[7.759, 3.433, 6.517], [9.24, 8.224, 1.732], [3.995, 4.004, 9.983], [11.564, 10.422, 2.091], [3.489, 6.09, 2.071], [1.104, 1.804, 0.423], [9.895, 5.826, 7.022], [9.379, 10.59, 11.506], [9.926, 2.12, 0.43], [10.026, 3.698, 4.727], [3.896, 3.359, 1.368], [1.833, 4.89, 11.498], [9.429, 0.98, 3.209], [9.963, 9.059, 8.256], [10.758, 9.491, 5.215]], "O": [[4.028, 2.272, 5.479], [0.128, 6.806, 3.479], [7.249, 10.458, 5.079], [9.781, 1.32, 6.489], [1.423, 1.621, 6.365], [2.704, 7.575, 5.305], [0.523, 10.011, 10.724], [5.459, 3.937, 3.548], [6.704, 1.756, 4.632], [4.844, 4.484, 7.139], [11.534, 6.871, 9.882], [4.322, 10.911, 5.752], [3.309, 9.861, 11.551], [7.313, 10.674, 2.074], [6.517, 5.513, 5.314], [1.715, 10.65, 5.28], [6.593, 10.289, 10.818], [4.348, 10.495, 8.748], [1.578, 1.315, 3.433], [1.379, 4.413, 3.173], [8.322, 5.202, 2.631], [11.023, 2.431, 8.981], [5.489, 1.967, 8.079], [7.116, 1.623, 0.77], [1.372, 7.874, 1.136], [2.355, 8.509, 9.194], [10.89, 5.232, 1.32], [3.201, 9.39, 2.663], [7.95, 8.193, 10.501], [4.036, 0.278, 3.229], [3.449, 5.091, 5.061], [0.553, 7.78, 7.098], [9.199, 4.5, 10.167], [4.302, 7.345, 7.644], [6.942, 3.001, 10.091], [2.608, 1.098, 9.661], [1.595, 4.563, 7.565], [1.2, 10.578, 8.252], [9.109, 7.092, 4.628], [5.382, 7.783, 4.558], [6.987, 9.441, 8.119], [7.967, 0.301, 8.925], [3.991, 7.013, 10.994], [6.19, 5.271, 0.698], [6.591, 5.998, 9.112], [5.729, 8.339, 1.491], [4.103, 0.96, 0.32]], "Zr": [[4.684, 6.462, 5.902], [4.266, 5.118, 0.24], [10.247, 7.968, 6.431], [8.698, 5.134, 5.554], [7.511, 9.182, 0.707], [10.924, 9.301, 0.686], [8.396, 10.019, 9.445], [2.673, 10.632, 9.792], [8.821, 0.59, 1.219], [2.858, 2.518, 11.355], [1.247, 5.886, 1.588], [3.404, 4.29, 3.135], [5.751, 4.197, 8.94], [3.518, 8.196, 1.081], [9.833, 6.518, 2.734], [8.763, 2.027, 4.892], [2.832, 0.721, 4.904], [5.849, 3.435, 5.576], [0.253, 8.669, 9.067]]}}, "run_times": ["melt and quench on the learned potential PET-MAD-S 1.6 (with VASP's single points, to correct its pressure), 6 runs (99 to 102 atoms): 6,893 to 10,833 s each on 4 vCPUs (AMD EPYC, Intel Xeon).", "r²SCAN+rVV10 relaxation in VASP, 6 runs (99 to 102 atoms): 535 to 3,373 s each on 16 vCPUs (AMD EPYC, Intel Xeon).", "r²SCAN response to a field in VASP, 4 runs (99 to 102 atoms): 2,706 to 5,158 s each on 16 vCPUs (AMD EPYC, Intel Xeon).", "r²SCAN+rVV10 force constants in VASP, 4 runs (99 to 102 atoms): 1,245 to 1,795 s each on 16 vCPUs (AMD EPYC, Intel Xeon).", "r²SCAN+rVV10 elastic constants in VASP, 6 runs (99 to 102 atoms): 2,046 to 5,085 s each on 16 vCPUs (AMD EPYC, Intel Xeon).", "HSE06 levels in VASP, 4 runs (99 to 102 atoms): 488 to 1,560 s each on 16 vCPUs (AMD EPYC, Intel Xeon).", "r²SCAN optical spectrum in VASP, 4 runs (99 to 102 atoms): 1,593 to 1,848 s each on 16 vCPUs (AMD EPYC)."]}